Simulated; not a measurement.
{"formula": "TlMnCl3", "space_group": "Pm-3m", "property": "relaxed structure and ground state", "method": {"name": "r²SCANh", "program": "dft", "in_general": "The crystal is relaxed with density functional theory in a plane-wave PAW code, using r²SCANh, a hybrid of r²SCAN with a tenth of exact exchange, with spin. DFT starts from a learned potential's guess (PET-MAD or PET-OMat) where that lies near the starting structure, and from the starting structure too where the guess goes far. A few collinear magnetic orders are tried wherever a moment survives, and the relaxation keeps the starting symmetry unless such an order lowers it. All this is at 0 K, for perfectly ordered crystals, without zero-point energy, spin–orbit coupling, a Hubbard U or long-range dispersion forces. Here r²SCAN relaxes each crystal first and searches its magnetic orders. r²SCANh then relaxes it again on a coarser k-mesh, and its energy is corrected to the usual mesh by the change that r²SCAN shows between the two. That leaves an error of about 2 meV per atom in an insulator, and up to 20 in a metal. Where both functionals give a crystal no moments and a gap of over 0.15 eV, and r²SCAN shows that the coarser mesh displaces its structure, that is corrected in the same way.", "caveats": ["Spin–orbit coupling, which is left out, may narrow this gap. In our tests on 202 insulators with thallium, pooled over methods from PBE and r²SCAN to hybrids and G₀W₀, it took 0.15 eV off the gap in the median, and up to 1.0."]}, "values": {"volume_Å3_per_atom": 25.2, "density_g_per_cm3": 4.82, "formation_energy_eV_per_atom": -1.538, "band_gap_eV": 4.76, "least_direct_gap_eV": 4.92, "magnetic_order": "antiferromagnetic", "net_spin_moment_μB_per_formula_unit": 0.0, "largest_atomic_spin_moment_μB": 4.44}, "structure": {"cell": {"a": 5.014}, "sites": [["Tl", "1a", 0, 0, 0], ["Mn", "1b", 0.5, 0.5, 0.5], ["Cl", "3c", 0, 0.5, 0.5]], "relaxed_in": "r²SCANh", "starting_structure": "a calculated one from the Materials Project", "before_relaxation": {"space_group": "Pm-3m", "cell": {"a": 5.069}, "sites": [["Tl", "1a", 0, 0, 0], ["Mn", "1b", 0.5, 0.5, 0.5], ["Cl", "3c", 0, 0.5, 0.5]]}}, "notes_on_the_results": {"notes": ["Relaxed TlMnCl₃: space group Pm-3m, 5 atoms in the primitive cell, 25.20 Å³ per atom, 4.82 g/cm³", "Neighbours: Tl has 12 Cl at 3.55 Å [TlCl₁₂ cuboctahedron]. Mn has 6 Cl at 2.51 Å [MnCl₆ octahedron]. Cl has 2 Mn at 2.51 Å (180° apart) and 4 Tl at 3.55 Å.", "Formation energy: −1.538 eV per atom, from hcp Tl (space group P6_3/mmc), antiferromagnetic δ-Mn (space group Im-3m, not its usual form) and Cl₂ molecules.", "Magnetism: antiferromagnetic, with no net moment. Spins are opposed in all of the Mn–Mn pairs at 5.01 Å and in none at 7.09 Å. The spins form alternating (111) layers, 2.9 Å apart. The pairs that Cl bridges at over 140° are Mn–Cl–Mn at 5.01 Å (180°), all opposed. The moments within atomic spheres, whose radii are about 0.4 of each atom's shortest bond and so grow with it, are Mn ±4.44 μB. r²SCAN searched the magnetic orders from four collinear starts, and its best with opposed spins was then relaxed in r²SCANh, as were parallel spins. In r²SCANh it lies 55 meV per Mn below them. In r²SCAN itself, the best order with opposed spins lies 74 meV per Mn below parallel spins.", "r²SCAN had relaxed the crystal to 25.05 Å³ per atom.", "Band gap (r²SCANh): 4.76 eV, indirect. The least direct gap is 4.92 eV. That is in the zone of the magnetic cell, which is twice as large as the crystal's primitive cell and folds its bands. Spin–orbit coupling, which is left out, may narrow this gap. In our tests on 202 insulators with thallium, pooled over methods from PBE and r²SCAN to hybrids and G₀W₀, it took 0.15 eV off the gap in the median, and up to 1.0. On this structure r²SCAN's gap is 3.69 eV, and direct."]}, "run_times": {"this_calculation": ["The learned potential PET-OMat, first guess at the structure, which DFT may not use (5 atoms): 7 s on 4 vCPUs (AMD EPYC).", "r²SCAN single point, 10 runs (spin-polarised): from 3 s (5 atoms, 5×5×5 k-mesh) to 6 s (10 atoms, 16 k-points) on 4 vCPUs (AMD EPYC), summing to 45 s.", "r²SCAN relaxation, 3 runs (spin-polarised): from 5 s (5 atoms, 500 k-points, 2 steps) to 8 s (10 atoms, 4×4×4 k-mesh, 4 steps) on 4 vCPUs (AMD EPYC), summing to 19 s.", "r²SCAN relaxation (10 atoms, 6×6×6 k-mesh, spin-polarised, 2 steps): 4 s on 16 vCPUs (AMD EPYC).", "r²SCANh single point, 2 runs (spin-polarised): 9 s (10 atoms, 16 k-points) and 10 s (5 atoms, 32 k-points) on 16 vCPUs (Intel Xeon).", "PBEsol+U single point, 2 runs (spin-polarised): 3 s (5 atoms, 3×3×3 k-mesh) and 4 s (10 atoms, 2×2×2 k-mesh) on 4 vCPUs (AMD EPYC).", "r²SCANh single point, 2 runs (spin-polarised): 25 s (5 atoms, 32 k-points) and 28 s (10 atoms, 16 k-points) on 16 vCPUs.", "r²SCANh relaxation, 2 runs (spin-polarised, 4 steps): 13 s (5 atoms, 32 k-points) and 39 s (10 atoms, 16 k-points) on 16 vCPUs.", "r²SCAN single point with band energies, 2 runs (10 atoms, 6×6×6 k-mesh, spin-polarised): 9 s (bands at 3 k-points) and 13 s (bands at 20 k-points) on 4 vCPUs (AMD EPYC).", "r²SCANh single point with band energies (10 atoms, 3×3×3 k-mesh, bands at 2 k-points, spin-polarised): 23 s on 16 vCPUs (AMD EPYC).", "Together these used 47 vCPU-minutes."]}}